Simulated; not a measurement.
{"formula": "Sn3AsSe2", "space_group": "I4/mmm", "property": "Mössbauer parameters", "of": {"nucleus": "119Sn"}, "method": {"name": "r²SCAN+rVV10", "program": "dft", "known_error": "In our tests its isomer shifts missed 27 measured ones by 0.12 mm/s on average, and its splittings were typically a quarter off, and too large for tin(II)."}, "notes": ["The parameters are for atoms at rest. Velocities are for the γ ray of 23.87 keV. The splitting has the sign of eQVzz, for the excited level's tabulated quadrupole moment Q of −132 mb (Stone, IAEA, INDC(NDS)-0833, 2021). A site's number counts its element's sites in the structure's order.", "The isomer shift is against CaSnO₃ or SnO₂, from the density at the nucleus by a straight line that is fitted to the measured shifts of 27 sites. How well it ranks similar crystals hasn't been tested.", "Spin–orbit coupling is left out, which can move the gradients at and beside Sn. In our tests it moved some heavy elements' by next to nothing, and Bi's in Bi₂Se₃ by over half."], "values": {"sites": {"Sn1": {"isomer_shift_mm_per_s": 2.83, "quadrupole_splitting_mm_per_s": -0.98, "Vzz_1e21_V_per_m2": 11.8, "asymmetry": 0, "Vzz_axis": "along c (towards a neighbouring Se)"}, "Sn2": {"isomer_shift_mm_per_s": 3.46, "quadrupole_splitting_mm_per_s": 0.37, "Vzz_1e21_V_per_m2": -4.42, "asymmetry": 0, "Vzz_axis": "along c (along its bonds to As and Se)"}}, "mean_isomer_shift_mm_per_s": 3.25}, "structure": {"cell": {"a": 4.14, "c": 17.946}, "sites": [["Sn", "2a", 0, 0, 0], ["Sn", "4e", 0, 0, 0.3392], ["As", "2b", 0, 0, 0.5], ["Se", "4e", 0, 0, 0.1646]], "relaxed_in": "r²SCAN+rVV10", "starting_structure": "a calculated one from the Alexandria database"}, "ground_state": {"method": "r²SCAN+rVV10", "program": "dft", "energy_above_hull_meV_per_atom": 52, "magnetic_order": "none"}, "notes_on_the_results": {"notes": ["By Löwdin's projections, Sn1's valence shell holds 1.66 s and 2.00 p electrons, of which the p orbital along the axis of Vzz holds 0.60 electrons, and the two across it 0.70 each on average; Sn2's valence shell holds 1.82 s and 1.83 p electrons, of which the p orbital along the axis of Vzz holds 0.64 electrons, and the two across it 0.60 each on average. These counts move charge from anions to cations, so they compare only between sites with like neighbours, and to about 0.03 electron. In our tests an imbalance of under 0.2 electron followed the gradient poorly. In a few test crystals an s electron was worth about +3.6 mm/s of shift, and a p electron −0.4."]}, "run_times": {"this_property": ["r²SCAN+rVV10 single point with electric field gradients (6 atoms, 2,700 k-points): 18 s on 16 vCPUs (AMD EPYC).", "r²SCAN+rVV10 single point with electric field gradients (6 atoms, 1,125 k-points): 21 s on 4 vCPUs (AMD EPYC).", "r²SCAN+rVV10 single point (6 atoms, 576 k-points): 19 s on 4 vCPUs (AMD EPYC).", "Together these used 7.5 vCPU-minutes."]}}